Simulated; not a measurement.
{"material": "amorphous In₅₆Zn₄₄ oxide", "nominal_atomic_percent": {"In": 24.56, "O": 56.14, "Zn": 19.3}, "how_its_cells_were_made": "The learned potential PET-MAD-S 1.6 cooled 6 melts of about 98 atoms (starting temperature 3000 to 3500 K) at 68 to 200 K/ps, with its pressure corrected to DFT's, to 45% of their starting temperature, and then to 300 K in a few ps. VASP, in r²SCAN+rVV10 without spin, then relaxed each glass's atoms and volume at 0 K. Springs kept the hot anions from pairing. So fast a quench leaves more disorder than a real glass has, and the composition may really crystallise or unmix.", "cell": "Number 6 of 6. One cell's values scatter about the glass's.", "atoms_in_the_cell": {"In": 24, "O": 55, "Zn": 19}, "structure": {"method": "A learned potential's quench, last relaxed in r²SCAN+rVV10 by our DFT code.", "cubic_cell_side_angstrom": 10.847, "positions_angstrom": {"In": [[7.01, 3.04, 4.42], [2.95, 10.46, 6.27], [1.19, 0.86, 3.65], [0.37, 9.25, 1.11], [2.67, 0.68, 0.59], [5.68, 9.76, 0.63], [10.55, 6.42, 10.1], [2.6, 8.83, 9.57], [4.04, 2.23, 3.63], [3.17, 5.67, 4.18], [7.58, 2.06, 10.05], [9.21, 3.99, 1.16], [3.74, 6.56, 0.59], [7.3, 6.26, 10.55], [10.75, 9.65, 7.25], [8.47, 9.73, 9.59], [4.79, 2.97, 6.67], [5.46, 7.67, 8.32], [2.55, 5.96, 7.69], [8.05, 8.79, 5.23], [5.16, 0.54, 8.7], [9.08, 6.78, 7.38], [2.11, 3.78, 0.88], [9.91, 3.7, 4.54]], "O": [[8.69, 2.93, 8.38], [0.88, 2.82, 4.23], [7.25, 0.35, 8.62], [1.21, 7.49, 0.21], [10.51, 5.5, 3.53], [3.48, 6.89, 9.37], [0.95, 10.34, 5.38], [6.47, 4.26, 6.16], [1.33, 10.36, 10.32], [2.61, 5.58, 2.17], [9.98, 0.26, 8.64], [0.77, 2.72, 7.26], [8.98, 10.36, 6.29], [1.89, 9.06, 7.58], [5.56, 3.37, 2.93], [3.42, 4.04, 7.96], [5.6, 1.66, 5.14], [10.11, 0.48, 2.98], [5.8, 2.68, 8.66], [5.3, 9.34, 2.71], [7.19, 0.41, 0.56], [2.6, 2.17, 2.09], [0.62, 5.63, 8.4], [6.78, 8.36, 10.06], [3.74, 8.66, 0.67], [3.54, 3.71, 5.04], [7.27, 3.96, 0.2], [10.82, 8.02, 2.78], [2.62, 7.93, 4.1], [4.48, 9.45, 8.74], [4.86, 9.65, 5.89], [3.21, 0.49, 4.31], [10.12, 7.94, 5.8], [8.79, 5.63, 9.1], [4.02, 4.41, 0.23], [6.1, 5.65, 8.88], [8.68, 2.22, 5.48], [9.78, 8.25, 8.71], [7.69, 7.25, 3.88], [4.56, 0.59, 10.74], [9.31, 9.59, 0.61], [5.04, 6.53, 4.19], [4.32, 6.74, 6.76], [0.31, 4.76, 0.7], [1.71, 2.26, 10.26], [9.59, 5.02, 6.25], [9.48, 2.03, 0.32], [9.0, 6.24, 0.94], [5.78, 6.35, 1.24], [8.48, 3.58, 3.04], [1.77, 5.57, 5.73], [3.56, 1.26, 7.47], [1.88, 10.28, 2.17], [7.51, 10.35, 3.93], [7.16, 7.51, 6.77]], "Zn": [[1.74, 3.49, 5.83], [6.1, 6.1, 5.76], [2.25, 2.49, 8.43], [9.04, 0.54, 4.55], [0.79, 6.3, 2.08], [8.8, 0.4, 1.6], [6.1, 7.49, 2.84], [7.35, 4.28, 7.99], [4.19, 8.02, 5.29], [0.01, 1.26, 9.97], [0.8, 8.69, 4.38], [4.8, 4.25, 9.35], [10.32, 4.0, 7.87], [9.17, 6.87, 2.8], [8.69, 1.23, 7.33], [5.69, 10.59, 4.42], [3.36, 9.1, 2.68], [5.72, 4.29, 1.35], [0.05, 6.24, 5.27]]}}, "density": {"method": "The volume that VASP's r²SCAN+rVV10 gave after the learned potential's quench.", "known_error": "It was 4% from the measured density (root mean square) in 45 oxide glasses and dense films.", "g_per_cm3": 6.35}, "thermal_conductivity": {"method": "Calculated by the harmonic theory of Allen and Feldman, in r²SCAN+rVV10 without spin, by our plane-wave PAW DFT code. That relaxed the cell's atoms again at its volume, to 0.003 eV/Å, and found its force constants by perturbation theory, at 500 eV and Γ. They were interpolated to 4×4×4 wavevectors, with the long-ranged forces of the Born charges. A mode's diffusivity sums its couplings to the others by the heat flux, and we gave that sum's delta function a Gaussian's standard deviation of 1 meV, which is four spacings of the lower half of the modes. The modes have Bose–Einstein statistics, and the structure is frozen at every temperature. Anharmonicity, the long free paths of sound waves, any electrons' heat and a film's interfaces are left out.", "known_error": "It usually reads low, and it failed its check on films. For about 55 bulk oxide glasses at room temperature, it gave a median 0.8 of the measured value, and 0.65 to 1.1 for eight in ten. About a quarter of those were measured as diffusivities, which we multiplied by our own heat capacities. For 19 oxide and nitride films the median was 0.8 too, but that range was 0.5 to 1.6, and it predicted the changes between one laboratory's films no better than assuming none. In–Zn and In–Ga–Zn oxides read 0.45 to 0.75, and no oxide of Hf or Zr could be checked. Other temperatures are nearly unchecked, and the cold values can be much lower still, as Si₃N₄'s was at 100 K.", "at_300_k_w_per_m_k": 0.802, "along_x_y_and_z_at_300_k_w_per_m_k": [0.846, 0.757, 0.803], "by_temperature_w_per_m_k": {"100 K": 0.473, "150 K": 0.608, "200 K": 0.699, "250 K": 0.761, "300 K": 0.802, "400 K": 0.851, "500 K": 0.878, "600 K": 0.893}}, "dielectric_response": {"method": "Perturbation theory in r²SCAN+rVV10 by our DFT code, on a shifted 2×2×2 mesh, with the ions' part from the harmonic modes at Γ. One soft mode can dominate that part in a cell.", "known_error": "These weren't themselves checked against measurements. In 356 oxide cells both constants were a median 2% above those of a method in VASP, whose static constant erred by about 25% against measured oxides. That one was 1.6 to 1.8 times too high for five of nine films with much La or Zr, and only 0.4 to 0.6 of the four highest measured constants, those of Nb₂O₅, SrTa₂O₆, LaLuO₃ and a bismuth borate.", "electronic_dielectric_constant": 4.51, "static_dielectric_constant": 14.6, "mean_born_charges_e": {"In": 3.19, "O": -2.12, "Zn": 2.11}}, "notes_on_the_results": {"remarks": ["1 of the 6 melts showed Bragg peaks at first, and ended amorphous only when cooled again, faster."]}, "run_times": ["r²SCAN+rVV10 relaxation, perturbation theory with a field and Allen–Feldman sums in our DFT code (98 atoms): 517 s on 16 vCPUs (AMD EPYC)."]}